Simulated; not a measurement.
{"formula": "K2Se2O7", "space_group": "C2/c", "property": "refractive index and optical absorption", "method": {"name": "r²SCAN by independent particles, moved to HSE06's gap, without excitons, local fields, phonons or spin–orbit coupling", "program": "dft", "known_error": "In our tests on 54 crystals with direct gaps over 1.2 eV, it missed the refractive index measured below the gap by 3% on average, while Abbe numbers were about a quarter too high, and absorption near the edge was often only half the measured."}, "notes": ["The remaining notes are on the crystal's structure and ground state.", "The gap in r²SCAN is typically 20 to 30% too narrow, by our tests."], "caution": "The crystal's structure or ground state is in some doubt; see the notes after the results.", "structure": {"cell": {"a": 12.833, "b": 7.536, "c": 7.499, "beta": 93.84}, "sites": [["K", "8f", 0.1454, 0.1469, 0.3668], ["Se", "8f", 0.1064, 0.321, 0.8717], ["O", "4e", 0, 0.5655, 0.25], ["O", "8f", 0.0557, 0.1988, 0.0216], ["O", "8f", 0.1632, 0.2001, 0.7279], ["O", "8f", 0.174, 0.4889, 0.9462]], "relaxed_in": "r²SCAN", "starting_structure": "a calculated one from the Materials Project"}, "values": {"refractive_index_at_long_wavelengths": 1.65, "electronic_permittivity": 2.71, "refractive_index_at_589_nm": 1.67, "refractive_index_at_589_nm_by_polarisation": {"at 14° from c": 1.66, "at 18° from a": 1.67, "along b": 1.67}, "birefringence_at_long_wavelengths": 0.018, "birefringence_at_589_nm": 0.018, "abbe_number": 47, "onset_of_direct_absorption_at_1_per_μm_eV": 5.89, "onset_above_band_gap_eV": 0.54, "onset_of_direct_absorption_at_10_per_μm_eV": 6.41, "direct_absorption_at_589_nm_per_μm": 0, "efficiency_of_an_ideal_solar_cell_0.5_μm_thick_by_direct_absorption_percent": 0.0}, "ground_state": {"method": "r²SCAN", "program": "dft", "energy_above_hull_meV_per_atom": 0, "magnetic_order": "none"}, "notes_on_the_results": {"notes": ["Every transition is moved up by 1.31 eV, which makes the least direct gap 5.42 eV, as in HSE06. The band gap in HSE06 is 5.35 eV, and without phonons nothing is absorbed between the two.", "The transition across r²SCAN's least direct gap, at Γ, is weak: its Kane energy 2|p|²/m is 0.01 eV, as a mean over polarisations. That is summed over the 2 transitions within about 0.03 eV of the lowest. The first transition at that point whose mean Kane energy is 1 eV or more lies 0.88 eV higher.", "Direct absorption that is under 1 per μm, but can still matter in a thick piece, begins at the least direct gap of 5.42 eV.", "Some polarisation reaches 1 per μm at 5.83 eV, and at 5.98 eV all of them do, a spread of 0.15 eV. The first polarisation lies at 41° from a and the last along b, 90° apart.", "Up to 12 eV, the mean ε₂, smoothed, has 5 peaks, of which the lowest in energy and the most prominent are 2.7 at 7.3 eV, 3.1 at 9.9 eV, 2.6 at 10.6 eV and 3.4 at 11.7 eV.", "The onsets share the error of HSE06's gap. In our tests on crystals other than halides to which it gave 4 to 6 eV, HSE06 missed 14 measured band gaps by 0.4 eV on average, nearly always too narrow, and 28 edges of absorption by as much, either way.", "The remaining notes are on the crystal's structure and ground state.", "Learned potentials relaxed some other structures of this formula and put them higher, and DFT didn't calculate them, so one may still be lower."]}, "run_times": {"this_property": ["HSE06 single point with band energies (22 atoms, 18 k-points, bands at 5 k-points): 63 s on 16 vCPUs (AMD EPYC).", "r²SCAN single point with independent-particle optics, 2 runs (22 atoms, 48 k-points): 28 s (1 k-point for the optics, 41 empty bands) and 8.8 min (74 empty bands) on 4 vCPUs (AMD EPYC).", "Together these used 54 vCPU-minutes."]}}